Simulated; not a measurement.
{"formula": "(C6H10O4N2)Cl2", "space_group": "P-1", "property": "band gap", "method": {"name": "HSE06, without phonons or spin–orbit coupling, but for the values that name the coupling", "program": "dft", "known_error": "In our tests on crystals of molecules or rare-gas atoms, HSE06's gap was 2 to 4.6 eV narrower than our G₀W₀'s and 3.8 narrower than one measured band gap, though 0.3 above one edge of absorption."}, "notes": ["Coordinates of k are in the reciprocal axes of the conventional cell."], "values": {"band_gap_eV": 4.31, "gap_type": "indirect", "valence_top_at": "zone-boundary point k = (0.5, 0, 0)", "conduction_bottom_at": "zone-boundary point k = (−0.5, 0.5, 0.5)", "least_direct_gap_eV": 4.38, "least_direct_gap_at": "zone-boundary point k = (−0.5, 0.5, 0.5)", "band_gap_with_spin_orbit_eV": 4.31}, "structure": {"cell": {"a": 4.535, "b": 6.474, "c": 8.308, "alpha": 97.35, "beta": 105.01, "gamma": 103.97}, "sites": [["C", "2i", 0.0715, 0.1725, 0.1272], ["C", "2i", 0.1745, 0.8456, 0.0192], ["C", "2i", 0.2501, 0.0258, 0.1504], ["H", "2i", -0.0156, 0.4426, 0.2452], ["H", "2i", 0.1459, 0.3027, 0.3804], ["H", "2i", 0.3716, 0.4616, 0.2893], ["H", "2i", 0.4266, 0.0459, 0.6758], ["H", "2i", 0.5108, 0.7186, 0.1207], ["O", "2i", 0.3199, 0.6855, 0.0222], ["O", "2i", 0.4918, 0.077, 0.2977], ["N", "2i", 0.1465, 0.3539, 0.2669], ["Cl", "2i", 0.186, 0.2878, 0.6436]], "relaxed_in": "r²SCAN+rVV10", "starting_structure": "a measured one from the Crystallography Open Database"}, "ground_state": {"method": "r²SCAN+rVV10", "program": "dft", "energy_above_hull_meV_per_atom": 166, "band_gap_eV": 3.52, "magnetic_order": "none"}, "notes_on_the_results": {"notes": ["Spin–orbit coupling doesn't change the gap in r²SCAN on this structure, and so is taken not to change HSE06's.", "The remaining notes are on the crystal's structure and ground state.", "Its volume ends 5% smaller than in the measured structure from which it began. The calculation leaves out thermal and zero-point expansion."]}, "run_times": {"this_property": ["HSE06 single point with band energies (24 atoms, 24 k-points, bands at 5 k-points): 17 s on 16 vCPUs (AMD EPYC).", "r²SCAN single point (24 atoms, 56 k-points): 11 s on 4 vCPUs (AMD EPYC).", "r²SCAN single point (24 atoms, 192 k-points): 9 s on 16 vCPUs (AMD EPYC).", "r²SCAN single point with band energies, 2 runs (24 atoms, 56 k-points): 8 s (bands at 55 k-points) and 9 s (bands at 152 k-points) on 16 vCPUs (AMD EPYC).", "r²SCAN+SOC single point with band energies (24 atoms, 56 k-points, with a search for the band edges over many further k-points): 12 s on 16 vCPUs (AMD EPYC).", "Together these used 15 vCPU-minutes.", "Of these, the runs added for a study of the band edges with spin–orbit coupling (methods run: r²SCAN, r²SCAN+SOC) used 11 vCPU-minutes.", "A calculation may also rest on runs that weren't added for it."]}}